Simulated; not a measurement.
{"formula": "Cs2US4", "space_group": "I4/mmm", "property": "refractive index and optical absorption", "method": {"name": "r²SCAN+rVV10 by independent particles, moved to HSE06's gap, without excitons, local fields, phonons or spin–orbit coupling", "program": "dft", "known_error": "In our tests on 54 crystals with direct gaps over 1.2 eV, it missed the refractive index measured below the gap by 3% on average, while Abbe numbers were about a quarter too high, and absorption near the edge was often only half the measured."}, "notes": ["With an empty 5f shell, the real absorption can begin far under HSE06's gap. UO₃'s begins about 1 eV under it (Wei et al., Chem. Sci. 16, 6744, 2025), and uranyl salts absorb from 2.5 eV (Skrodzki et al., Sci. Rep. 8, 11629, 2018), though our HSE06 gives UO₂F₂ a gap of 5.0 eV. If p, d or f levels of uranium form a band edge, spin–orbit coupling mixes them, which can brighten a weak or forbidden transition, though not one that parity forbids, and can shrink the spread between polarisations. r²SCAN+rVV10 misplaces the f levels of uranium, so the transitions from or to them are unreliable.", "The onsets share the error of HSE06's gap. In our three tests on gaps that end in an empty f level, HSE06 without spin–orbit coupling lay 0 to 1.1 eV above the measured optical gap.", "Coordinates of k are in the reciprocal axes of the conventional cell.", "The remaining notes are on the crystal's structure and ground state.", "The ground state's two gaps alone don't show whether spin–orbit coupling has inverted the bands.", "With spin–orbit coupling a gap in r²SCAN+rVV10 is usually too narrow, unless the bands are inverted, so it needn't be nearer the real one than the gap without."], "caution": "Some of these results are doubtful; see the notes after them.", "values": {"refractive_index_at_long_wavelengths": 2.57, "electronic_permittivity": 6.61, "refractive_index_at_589_nm": 2.01, "refractive_index_at_589_nm_by_polarisation": {"across c": 1.51, "along c": 3.02}, "birefringence_at_long_wavelengths": 0.243, "birefringence_at_589_nm": 1.504, "abbe_number": null, "onset_of_direct_absorption_at_1_per_μm_eV": 1.46, "onset_above_band_gap_eV": 0.06, "onset_of_direct_absorption_at_10_per_μm_eV": 1.55, "direct_absorption_at_589_nm_per_μm": 19, "efficiency_of_an_ideal_solar_cell_0.5_μm_thick_by_direct_absorption_percent": 31.2}, "structure": {"cell": {"a": 5.192, "c": 17.136}, "sites": [["Cs", "4e", 0, 0, 0.3507], ["U", "2a", 0, 0, 0], ["S", "4c", 0, 0.5, 0], ["S", "4e", 0, 0, 0.1428]], "relaxed_in": "r²SCAN+rVV10", "starting_structure": "a calculated one from the Alexandria database"}, "ground_state": {"method": "r²SCAN+rVV10", "program": "dft", "energy_above_hull_meV_per_atom": 0, "magnetic_order": "none"}, "notes_on_the_results": {"notes": ["Every transition is moved up by 0.67 eV, which makes the least direct gap 1.40 eV, as in HSE06. That is also its band gap.", "The transition across r²SCAN+rVV10's least direct gap, at the zone-boundary point k = (0.5, 0.5, 0), is forbidden or nearly so: its Kane energy 2|p|²/m is under 0.01 eV. The first transition at that point whose mean Kane energy is 1 eV or more lies 0.09 eV higher.", "Some polarisation reaches 1 per μm at 1.45 eV, and at 2.15 eV all of them do, a spread of 0.70 eV. By axis, it is first reached at 1.45 eV across c and 2.15 eV along c.", "Up to 8 eV, the mean ε₂, smoothed by 0.1 eV, has peaks of 8.6 at 1.8 eV, 3.6 at 2.4 eV and 6.4 at 5.5 eV.", "Light of 589 nm lies above the direct gap, so the index there is the real part of a complex one, which we haven't tested and which can change fast with the wavelength. The mean index doesn't rise from 656 nm to 486, where it is 2.32 and 2.17, so it has no Abbe number.", "The mean indices, the absorption, its onsets and the efficiency are from n and k averaged over the three principal polarisations, whose permittivities are the eigenvalues of the complex tensor. The electronic permittivity is the mean of those eigenvalues in the static limit, and so needn't be the mean index squared. At 589 nm the three polarisations have indices of 1.51, 1.51 and 3.02, and coefficients 4πk/λ of 29, 29 and 0.48 per μm. Where the polarisations differ much, a real film or powder can be far from their mean, depending on its grains' size and orientation.", "Sunlight (AM1.5G) offers 32.8 mA/cm² above the band gap of 1.40 eV, of which a film 500 nm thick on a mirror, with no reflection at its front, absorbs 30.7. With only the radiative loss of a perfect absorber with that gap, a film's efficiency would be 31.2%.", "Spin–orbit coupling, which is left out, narrows the least direct gap by 0.39 eV, and may move the onsets by as much. A solar cell's efficiency could be far from this one.", "The remaining notes are on the crystal's structure and ground state.", "At its size, the gap in r²SCAN+rVV10 is typically 20 to 40% too narrow, by our tests, and can be under half the real one."]}, "run_times": {"this_property": ["HSE06 single point with band energies (7 atoms, 64 k-points, bands at 2 k-points): 11 min on 16 vCPUs (Intel Xeon).", "r²SCAN+rVV10 single point with independent-particle optics (7 atoms, 147 k-points, 81 bands, k·p interpolation between the k-points): 40 s on 4 vCPUs (Intel Xeon).", "r²SCAN+rVV10 single point with independent-particle optics (7 atoms, 147 k-points, 1 k-point for the optics, 25 empty bands): 31 s on 4 vCPUs (Intel Xeon).", "Together these used 3.1 vCPU-hours."]}}